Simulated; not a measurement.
{"property": "XPS core-level shifts at a defect", "host": "α-quartz SiO₂", "formula": "SiO2", "space_group": "P3_221", "defect": "B on a site of Si next to Ge on a site of Si", "symbol": "B_Si–Ge_Si(-1)", "charge": -1, "series": ["Core-level shifts of B in α-quartz SiO₂", "Core-level shifts of Ge in α-quartz SiO₂", "Core-level shifts of the host's atoms around a guest on a site of Si next to Ge on a site of Si in α-quartz SiO₂"], "method": "Every value is calculated by DFT, and not measured, in the plane-wave PAW program VASP 6.6.1. The cell has 144 sites, on a lattice from r²SCAN in our DFT code, with one mean-value k-point, a cutoff of 410 eV, a finer grid for the density than usual and the PAW files B_GW, Ge_d_GW, O and Si_GW. The start is the lowest state of this charge in an earlier search of many sites, shapes and spins, in r²SCAN and HSE06. Its relaxation is in the meta-GGA r²SCAN, as a closed shell. That state's bonds, charges and core levels are used to choose at most three atoms, within 5.5 Å of the defect. On that structure, r²SCAN, the screened hybrid HSE06 and the GGA PBEsol give each one's binding energy as the difference of two total energies (ΔSCF), without and with a whole core hole. Its electron leaves the cell, the valence electrons relax, and the atoms and the other core electrons are held. The hole has no spin, and there is no spin–orbit coupling. Such an energy holds a constant of the PAW file, so only its shift is given, from a reference in the same supercell. Our own code aligns each cell with the perfect one by its far atoms' core levels, and takes out the potential of a charged defect's images, as Kumagai and Oba's point charges (Phys. Rev. B 89, 195205) in the crystal's calculated static permittivity. Bader charges are from critic2, with the smooth valence density summed in the whole density's basins, so they can differ from all-electron ones. The warm-ups start from neutral atoms' density, which in a charged cell draws a harmless warning from VASP's mixer (BRMIX).", "definitions": "A positive shift is to a higher binding energy. It's that between two peaks of one sample, with one Fermi level, in the limit of few defects. A defect that moves the Fermi level also moves all the peaks together, which isn't counted. A charged defect's own potential is counted, with no screening by free carriers or by a nearby defect of the other sign. The initial-state part is from the Kohn–Sham core level in the ground state, and the screening part is the rest, which is negative where the electrons screen the hole better than at the reference. The final state is the one that an SCF with a closed shell reached, and there are no satellites, widths or intensities. Few atoms lie beside a dilute defect, so a shift doesn't show that its peak could be seen. A small v is a vacancy.", "lab_check": "This method missed its lab check, whose mark was a mean miss of 25%. On 36 shifts of a host's atom with one or two known bonds changed, r²SCAN's mean miss was 0.63 eV, or 56% of the measured shifts' mean size (59% in HSE06 and 52% in PBEsol). Of the 34 that were measured at 0.3 eV or more, it gave 33 the right sign and 1 almost no shift, but it gave the smaller shift of Si–H in silicon the wrong sign. All are lines of O, C, Si, Ge or As, so no metal's line was checked, and none was measured at a lone defect in a bulk crystal. They are of the same bond at a surface, at an interface or in a film, where its strain, screening and charge differ. Our shift was too large in 13 of the 14 where our defect was charged (mostly O–H), and too small in 15 of the 22 where it was neutral. On 6 shifts between two forms of a guest, mostly in heavily doped or implanted samples, r²SCAN's mean miss was 2.55 eV (89%), with every sign right. Most of that miss is from two shifts in SiO₂ between forms of opposite charge, which it made about 2.5 times too large.", "known_error": "In our tests in r²SCAN, a cell about twice as large moved 35 shifts at 16 charged defects by a mean 0.02 eV (1.5% of their mean size) and at most 0.08, and 12 shifts at 6 neutral ones by a mean 0.04 eV (6%) and at most 0.15, at a deep defect in silicon. A cutoff of 600 eV with harder PAW files for the light elements moved 20 shifts by a mean 0.01 eV (0.7%). Like atoms' core levels in the perfect cells differ by up to 0.04 eV, and mostly by under 0.01, so a shift of under 0.1 eV means little. Searching 61 defects again, with three times the random moves, found a lower state at 7 of their 183 stable charges (4%).", "notes": ["In our test on one pair of gas molecules, the frozen core of this PAW file for B made the B 1s shift 7% larger than all-electron ΔSCF's in PySCF."], "lines": [{"line": "B 1s", "atom": "B1", "which": "the defect's own B", "neighbours_in_r²SCAN": "4 O at 1.47 to 1.49 Å", "Bader_charge_in_r²SCAN_e": 2.44, "against": "the line of B_Si(-1) in the same crystal", "shift_eV": {"r²SCAN": -0.05, "HSE06": -0.06, "PBEsol": -0.05}, "agreement_between_methods": "The three methods agree that it's within 0.1 eV of zero. They span 0.01 eV.", "parts_in_r²SCAN_eV": {"initial_state": 0.04, "screening": -0.09}, "alignment_and_images_included_in_r²SCAN_eV": 0.01, "reference_sites_in_r²SCAN": [{"neighbours": "4 O at 1.47 to 1.48 Å", "Bader_charge_e": 2.45}]}, {"line": "Ge 2p", "atom": "Ge2", "which": "the defect's own Ge", "neighbours_in_r²SCAN": "4 O at 1.71 to 1.76 Å", "Bader_charge_in_r²SCAN_e": 2.56, "against": "the line of Ge_Si(0) in the same crystal", "shift_eV": {"r²SCAN": -1.24, "HSE06": -1.23, "PBEsol": -1.21}, "agreement_between_methods": "The three methods agree on the sign. They span 0.03 eV, or 2% of their mean size.", "parts_in_r²SCAN_eV": {"initial_state": -1.2, "screening": -0.04}, "alignment_and_images_included_in_r²SCAN_eV": -0.77, "reference_sites_in_r²SCAN": [{"neighbours": "4 O at 1.73 to 1.74 Å", "Bader_charge_e": 2.58}]}, {"line": "O 1s", "atom": "O6", "which": "the O whose bonds the defect changes most, or one of several such, which is on or near a site of its own, 1.5 Å from the nearest part of the defect", "neighbours_in_r²SCAN": "1 B at 1.49 Å and 1 Ge at 1.71 Å", "Bader_charge_in_r²SCAN_e": -1.38, "against": "the line of O in the perfect crystal", "shift_eV": {"r²SCAN": -2.15, "HSE06": -2.15, "PBEsol": -2.05}, "agreement_between_methods": "The three methods agree on the sign. They span 0.10 eV, or 5% of their mean size.", "parts_in_r²SCAN_eV": {"initial_state": -1.59, "screening": -0.56}, "alignment_and_images_included_in_r²SCAN_eV": -0.8, "reference_sites_in_r²SCAN": [{"neighbours": "2 Si at 1.61 to 1.62 Å", "Bader_charge_e": -1.63}]}], "structure_in_r²SCAN": {"shape": "One B lies on a 4-fold site of Si, with 4 O at 1.47 to 1.49 Å. One Ge lies on a 4-fold site of Si, with 4 O at 1.71 to 1.76 Å. Those two atoms are 2.92 Å apart.", "largest_force_eV_per_Å": 0.03, "triplet_above_the_closed_shell_at_this_structure_and_k_point_eV": 6.07, "nearest_and_most_shifted_atoms": {"columns": "atom, x, y and z (Å from the defect's middle), Bader charge (e), and initial-state shift (eV; B 1s, Ge 2p, O 1s and Si 2p) from its own site in the perfect crystal, or for one of the defect's own atoms from its reference", "rows": ["B1 1.176 0.137 -0.857 +2.44 +0.04", "Ge2 -1.176 -0.137 0.857 +2.56 -1.20", "O3 0.596 1.401 -1.326 -1.62 -1.88", "O4 2.541 0.356 -0.364 -1.61 -1.93", "O5 1.166 -0.831 -1.965 -1.61 -1.94", "O6 0.407 -0.426 0.290 -1.38 -1.59", "O7 -2.307 0.459 -0.339 -1.47 -0.78", "O8 -1.850 -1.612 1.532 -1.48 -0.76", "O9 -1.281 1.011 2.187 -1.47 -0.80", "Si10 3.464 -0.065 0.860 +3.25 -1.13", "Si11 2.063 -1.988 -2.570 +3.25 -1.12", "Si12 -0.229 2.046 -2.522 +3.25 -1.10", "Si13 -0.341 2.162 2.799 +3.25 -0.77", "Si14 -3.796 0.180 -0.869 +3.25 -0.69", "Si15 -2.798 -2.105 2.738 +3.25 -0.67", "O16 3.028 -2.684 -1.456 -1.63 -0.86", "O17 -1.213 1.007 -3.291 -1.63 -0.94"]}, "references": {"B_Si(-1)": "One B lies on a 4-fold site of Si, with 4 O at 1.47 to 1.48 Å.", "Ge_Si(0)": "One Ge lies on a 4-fold site of Si, with 4 O at 1.73 to 1.74 Å."}, "primitive_cell_Å": ["4.9192 0.0000 0.0000", "-2.4596 4.2602 0.0000", "0.0000 0.0000 5.4160"], "supercell_matrix": [[-2, 1, 0], [-2, -3, 0], [2, 1, 2]], "nearest_image_Å": 13}, "run_times": ["r²SCAN relaxation in VASP, with core levels and a triplet's single point, 3 runs (144 atoms): 805 to 1,355 s each on 16 vCPUs (AMD EPYC).", "r²SCAN relaxation of the perfect cell in VASP, with core levels (144 atoms): 308 s on 16 vCPUs (AMD EPYC).", "r²SCAN single point in VASP, and its Bader charges in critic2, 4 runs (144 atoms): 343 to 548 s each on 16 vCPUs (AMD EPYC).", "r²SCAN single points without a core hole and with each, in VASP, from a semilocal warm-up, 4 runs (144 atoms): 367 to 607 s each on 16 vCPUs (AMD EPYC).", "HSE06 single point without a core hole, in VASP, from a semilocal warm-up, 4 runs (144 atoms): 564 to 906 s each on 16 vCPUs (AMD EPYC, Intel Xeon).", "HSE06 single point with a core hole, in VASP, from a semilocal warm-up, 6 runs (144 atoms): 628 to 984 s each on 16 vCPUs (AMD EPYC, Intel Xeon).", "PBEsol single points without a core hole and with each, in VASP, from a semilocal warm-up, 4 runs (144 atoms): 124 to 323 s each on 16 vCPUs (AMD EPYC).", "PBEsol single point without a core hole, in VASP, from a semilocal warm-up (144 atoms): 79 s on 16 vCPUs (Intel Xeon)."]}